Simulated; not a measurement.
{"material": "HfN on ZnSe(001)", "family": "semiconductors under one contact", "design": {"semiconductor": "ZnSe", "face": "(001)", "contact": "HfN"}, "name": "HfN on ZnSe(001)", "semiconductor": "ZnSe", "semiconductor_face": "(001)", "contact": "HfN", "contact_structure": "rock salt", "contact_space_group": "Fm-3m", "spin": "none, so any magnetic order is left out", "terminating_element": null, "segregated_element": null, "method": "Periodic cells of alternating semiconductor and contact, each with two interfaces and its own orientation of the contact, which takes the strain. The learned potential PET-MAD chose each cell's endings and arrangement. Our DFT code then relaxed all but the semiconductor's middle in r²SCAN (PAW, 480 eV). A barrier joins r²SCAN's Fermi level to the bulk's HSE06 band edges through the electrostatic potential in that middle, with spin–orbit coupling in the valence edge. It and the interface energy are means of the cell's two interfaces. The interface energy is against the bulk semiconductor and the strained contact, whose strain energy is the learned potential's, at the chemical potentials given, which are in the middle of any range that is left free, and against the pure element for any added atoms. That with no reservoir has each cell at the potentials that favour it least, of those that the two crystals allow. A relaxation has settled once its forces are under 0.12 eV/Å and the next step promises under 0.03 eV, or once they are under 0.35 eV/Å and two steps have gained under 0.03 eV.", "check_against_measurements": {"summary": "The calculated electron barriers were compared with 84 published values, for cleanly laid metals and a few silicides on 16 semiconductors, and their difference between two semiconductors under one contact was 0.42 eV off (root mean square), or 0.38 eV without two partly finished cases. Diamond, SiC, GaN and ZnO were then set aside, as their barriers had been 0.6 to 1.2 eV off in separate checks of changing the contact, and on the other eleven it was 0.30 eV off, against 0.58 eV for predicting none, with barriers that were 0.16 eV too low on average, and nearly 0.4 eV on ZnS, ZnTe and CdTe. The difference between two contacts on one III–V crystal was worse than predicting none, and so was that between two nitrides or other such compounds on Si or Ge. On Ge, counting a later comparison, six of the seven contacts that were calculated under 0.35 eV measure 0.49 to 0.60. The ordered alloys, InAs, GaSb, AlSb, AlP, BP, BAs, BeTe, CdSe, the polar faces of CdS, compound contacts on any of these but Si and Ge, hole barriers, interface energies and the effect of changing the face are unchecked.", "properties": {"electron barrier": {"bar": "missed, with an error in a change of 0.42 eV, against a bar of 0.40 and 1.50 for predicting no change, once two partly finished cases are counted", "least_change_taken_as_resolved": "0.45 eV"}}, "failed": {"a barrier's change between two contacts on one III–V crystal": "an error in a change of 0.22 eV, against a bar of 0.40 and 0.17 for predicting no change", "a barrier's change between two nitrides or other such compounds on Si or Ge": "an error in a change of 0.36 eV, against a bar of 0.40 and 0.26 for predicting no change"}}, "notes": ["every interface is clean and at 0 K; the search lets the outer 3 to 4 Å of each crystal mix, which for a reactive metal can take up most or all of the contact, as that may be only 11 Å thick", "the search is short and can miss the lowest arrangement, and the barriers have no image lowering or band bending", "the k-mesh is shifted to leave out the zone's centre, so states at a band's very edge aren't sampled; a negative barrier means that the Fermi level lies in the band, and its size is rough", "VASP supplied the band edges' small steps from the k-mesh to the true extrema, and the spin–orbit shift"], "caution": "Some of these results are doubtful; see the notes after them.", "electron_barrier_eV": 1.21, "hole_barrier_eV": 1.08, "hse06_band_gap_eV": 2.29, "interface_energy_J_per_m2": 0.65, "interface_energy_with_no_reservoir_J_per_m2": 1.55, "values_are": "means over the cells", "cells_without_a_result": 0, "barrier_standard_error_eV": 0.26, "barrier_standard_error_is": "from these cells' scatter", "chemical_potentials_against_the_elements_eV": {"Zn": -0.85, "Se": -0.85, "Hf": -1.88, "N": -1.88}, "cells": [{"contact_face": "(100)", "contact_strains_percent": [-1.0, -1.0], "area_angstrom2": 80.3, "formula": "Hf46N48Se45Zn40", "electron_barrier_eV": 0.94, "hole_barrier_eV": 1.35, "interface_energy_J_per_m2": 0.49, "k_mesh": [4, 4, 1], "largest_force_eV_per_angstrom": 0.114, "relaxation_settled": true, "thickest_mixed_layer_angstrom": 0.0, "contact_atoms": 94, "contact_atoms_over_3.6_angstrom_from_the_semiconductors": 64, "structure_from_the_learned_potential": {"lattice_angstrom": [[4.007, 8.015, 0.0], [-8.015, 4.007, 0.0], [-1.998, -1.003, 39.268]], "species": ["N", "N", "N", "N", "N", "N", "Hf", "N", "Hf", "Hf", "Hf", "Hf", "N", "Hf", "Hf", "Hf", "N", "N", "N", "N", "N", "N", "N", "N", "Hf", "Hf", "Hf", "Hf", "Hf", "Hf", "Hf", "Se", "Se", "Se", "Se", "Se", "Zn", "Zn", "Zn", "Zn", "Zn", "Se", "Se", "Se", "Se", "Se", "Zn", "Zn", "Zn", "Zn", "Zn", "Se", "Se", "Se", "Se", "Se", "Zn", "Zn", "Zn", "Zn", "Zn", "Se", "Se", "Se", "Se", "Se", "Zn", "Zn", "Zn", "Zn", "Zn", "Se", "Se", "Se", "Se", "Se", "Zn", "Zn", "Zn", "Zn", "Zn", "Se", "Se", "Se", "Se", "Se", "Zn", "Zn", "Zn", "Zn", "Zn", "Se", "Se", "Se", "Se", "Se", "Zn", "Zn", "Zn", "Zn", "Zn", "Se", "Se", "Se", "Se", "Se", "Zn", "Zn", "Zn", "Zn", "Zn", "Se", "Se", "Se", "Se", "Se", "Hf", "Hf", "Hf", "Hf", "Hf", "Hf", "Hf", "N", "N", "N", "N", "N", "N", "N", "N", "Hf", "Hf", "Hf", "Hf", "N", "Hf", "Hf", "Hf", "Hf", "N", "N", "N", "N", "N", "N", "N", "N", "N", "N", "N", "N", "N", "N", "N", "Hf", "Hf", "Hf", "Hf", "Hf", "Hf", "Hf", "Hf", "N", "N", "N", "N", "N", "N", "N", "N", "Hf", "Hf", "Hf", "Hf", "Hf", "Hf", "Hf", "Hf"], "cartesian_positions_angstrom": [[2.003, 4.007, -16.308], [-2.007, 6.013, -16.239], [-0.001, -0.0, -16.23], [-3.032, 9.046, -16.121], [-0.982, 2.98, -16.107], [-4.984, 5.025, -16.115], [-4.029, 7.038, -16.224], [0.969, 6.999, -16.101], [0.014, 4.984, -16.213], [-6.986, 6.023, -16.212], [2.972, 5.998, -16.213], [-2.983, 4.017, -16.19], [-4.011, 2.006, -16.099], [-1.036, 8.006, -16.19], [-6.024, 3.029, -16.192], [2.008, 8.992, -16.181], [-3.831, 6.996, -14.116], [-0.184, 5.028, -14.102], [-7.014, 5.837, -14.098], [3.001, 6.184, -14.098], [-2.946, 4.004, -13.989], [-1.072, 8.024, -13.988], [-6.008, 3.05, -13.975], [1.994, 8.973, -13.96], [-3.174, 8.991, -13.872], [-0.841, 3.037, -13.866], [-5.011, 5.161, -13.858], [1.001, 6.864, -13.85], [-4.011, 2.005, -13.755], [4.005, 8.017, -13.459], [-2.007, 6.014, -13.437], [-3.855, 10.088, -11.383], [-0.148, 1.944, -11.382], [-0.029, 6.272, -11.34], [-3.973, 5.767, -11.346], [-4.008, 2.01, -11.205], [2.067, 6.003, -9.994], [-6.07, 6.022, -9.993], [-2.018, 1.952, -9.846], [-1.988, 10.072, -9.845], [-2.002, 6.008, -9.84], [2.007, 4.009, -8.591], [2.016, 7.952, -8.498], [-6.019, 4.073, -8.499], [-2.036, 8.027, -8.495], [-1.967, 3.994, -8.491], [-0.008, 8.001, -7.086], [-3.996, 4.024, -7.084], [-4.033, 8.012, -7.084], [0.034, 4.012, -7.083], [-8.012, 4.009, -7.061], [-0.0, 10.018, -5.687], [-4.011, 6.016, -5.67], [-4.011, 10.012, -5.67], [0.004, 2.011, -5.669], [0.004, 6.007, -5.67], [2.004, 6.011, -4.25], [-2.004, 2.004, -4.25], [-2.004, 6.011, -4.25], [-2.004, 10.018, -4.25], [-6.011, 6.011, -4.25], [2.004, 8.014, -2.834], [-2.004, 4.007, -2.834], [-2.004, 8.014, -2.834], [-6.011, 4.007, -2.834], [-6.011, 8.014, -2.834], [-4.007, 8.014, -1.417], [0.0, 0.0, -1.417], [0.0, 4.007, -1.417], [0.0, 8.014, -1.417], [-4.007, 4.007, -1.417], [-4.007, 10.018, 0.0], [0.0, 2.004, 0.0], [0.0, 6.011, 0.0], [0.0, 10.018, 0.0], [-4.007, 6.011, 0.0], [-2.004, 6.011, 1.417], [-2.004, 10.018, 1.417], [-6.011, 6.011, 1.417], [2.004, 6.011, 1.417], [-2.004, 2.004, 1.417], [-2.004, 8.014, 2.834], [-6.011, 4.007, 2.834], [-6.011, 8.014, 2.834], [2.004, 8.014, 2.834], [-2.004, 4.007, 2.834], [0.0, 4.007, 4.25], [0.0, 8.014, 4.25], [-4.007, 4.007, 4.25], [-4.007, 8.014, 4.25], [0.0, 0.0, 4.25], [-0.007, 6.007, 5.668], [0.005, 10.021, 5.669], [-4.003, 6.007, 5.67], [-4.01, 10.018, 5.686], [-0.009, 2.007, 5.669], [-6.013, 6.012, 7.062], [-2.002, 5.98, 7.084], [-2.007, 2.032, 7.084], [-1.989, 10.008, 7.082], [1.986, 6.02, 7.084], [-2.023, 7.979, 8.491], [2.016, 8.047, 8.493], [-5.952, 4.015, 8.495], [1.934, 3.998, 8.498], [-2.007, 4.006, 8.59], [-4.066, 8.022, 9.845], [-7.964, 3.987, 9.85], [-0.005, 8.018, 9.837], [-4.003, 4.067, 9.988], [-0.015, 3.942, 9.998], [-3.998, 10.011, 11.202], [0.249, 6.046, 11.339], [-0.222, 9.986, 11.344], [-4.08, 6.153, 11.384], [0.066, 1.851, 11.383], [-0.004, 8.014, 13.438], [-6.012, 6.011, 13.475], [-4.008, 10.019, 13.755], [0.844, 5.011, 13.851], [-4.855, 3.007, 13.858], [-2.978, 6.845, 13.867], [-1.037, 1.173, 13.866], [-6.971, 3.995, 13.965], [-5.048, 8.024, 13.965], [-2.009, 8.951, 13.992], [2.007, 7.076, 13.983], [0.162, 3.012, 14.084], [-4.175, 5.003, 14.092], [-0.985, 6.188, 14.113], [-3.027, 1.823, 14.116], [-6.99, 4.015, 16.18], [-5.033, 8.007, 16.181], [-1.995, 8.987, 16.195], [1.992, 7.042, 16.186], [-4.005, 10.019, 16.097], [-0.018, 3.038, 16.203], [-3.992, 4.977, 16.211], [-1.028, 5.999, 16.223], [-2.985, 2.018, 16.226], [-4.995, 2.976, 16.111], [0.986, 5.041, 16.102], [-3.032, 6.991, 16.115], [-0.976, 1.025, 16.108], [-6.01, 6.012, 16.195], [-0.0, 8.015, 16.249], [-2.004, 4.009, 16.304], [-4.009, 5.01, 18.484], [-3.003, 2.002, 18.512], [0.004, 3.01, 18.459], [-7.008, 4.01, 18.476], [-2.001, 9.015, 18.501], [-1.0, 6.015, 18.512], [2.002, 7.019, 18.466], [-5.009, 8.013, 18.476], [-4.006, 10.019, 18.481], [-3.013, 7.019, 18.511], [-0.004, 8.017, 18.553], [1.009, 5.018, 18.49], [-6.01, 6.012, 18.512], [-5.015, 3.0, 18.51], [-2.006, 4.009, 18.559], [-0.994, 0.998, 18.491], [-5.004, 3.009, 20.783], [0.007, 8.012, 20.812], [-0.998, 0.999, 20.761], [-4.007, 10.022, 20.77], [-3.008, 7.012, 20.783], [-2.003, 4.008, 20.803], [1.003, 5.013, 20.76], [-6.006, 6.013, 20.766], [-5.004, 8.024, 20.751], [-4.009, 5.011, 20.737], [-1.008, 6.019, 20.779], [0.003, 3.004, 20.704], [-7.007, 4.001, 20.752], [-2.004, 9.017, 20.789], [-3.009, 1.997, 20.778], [2.008, 7.012, 20.726]]}, "structure_relaxed_in_r2scan": {"lattice_angstrom": [[4.007, 8.015, 0.0], [-8.015, 4.007, 0.0], [-1.992, -1.0, 39.346]], "species": ["N", "N", "N", "N", "N", "N", "Hf", "N", "Hf", "Hf", "Hf", "Hf", "N", "Hf", "Hf", "Hf", "N", "N", "N", "N", "N", "N", "N", "N", "Hf", "Hf", "Hf", "Hf", "Hf", "Hf", "Hf", "Se", "Se", "Se", "Se", "Se", "Zn", "Zn", "Zn", "Zn", "Zn", "Se", "Se", "Se", "Se", "Se", "Zn", "Zn", "Zn", "Zn", "Zn", "Se", "Se", "Se", "Se", "Se", "Zn", "Zn", "Zn", "Zn", "Zn", "Se", "Se", "Se", "Se", "Se", "Zn", "Zn", "Zn", "Zn", "Zn", "Se", "Se", "Se", "Se", "Se", "Zn", "Zn", "Zn", "Zn", "Zn", "Se", "Se", "Se", "Se", "Se", "Zn", "Zn", "Zn", "Zn", "Zn", "Se", "Se", "Se", "Se", "Se", "Zn", "Zn", "Zn", "Zn", "Zn", "Se", "Se", "Se", "Se", "Se", "Zn", "Zn", "Zn", "Zn", "Zn", "Se", "Se", "Se", "Se", "Se", "Hf", "Hf", "Hf", "Hf", "Hf", "Hf", "Hf", "N", "N", "N", "N", "N", "N", "N", "N", "Hf", "Hf", "Hf", "Hf", "N", "Hf", "Hf", "Hf", "Hf", "N", "N", "N", "N", "N", "N", "N", "N", "N", "N", "N", "N", "N", "N", "N", "Hf", "Hf", "Hf", "Hf", "Hf", "Hf", "Hf", "Hf", "N", "N", "N", "N", "N", "N", "N", "N", "Hf", "Hf", "Hf", "Hf", "Hf", "Hf", "Hf", "Hf"], "cartesian_positions_angstrom": [[2.001, 4.004, -16.331], [-2.014, 6.019, -16.351], [-0.008, 0.005, -16.342], [-3.017, 9.035, -16.168], [-0.999, 2.985, -16.161], [-4.991, 5.015, -16.165], [-4.027, 7.041, -16.246], [0.978, 7.018, -16.155], [0.009, 4.991, -16.235], [-6.981, 6.036, -16.205], [2.968, 5.987, -16.207], [-2.987, 4.01, -16.182], [-4.002, 1.998, -16.115], [-1.028, 8.016, -16.177], [-6.015, 3.02, -16.202], [2.006, 9.003, -16.19], [-3.782, 6.956, -14.129], [-0.231, 5.066, -14.127], [-7.046, 5.796, -14.106], [3.033, 6.234, -14.105], [-2.962, 4.016, -13.993], [-1.047, 8.012, -13.992], [-6.02, 3.032, -13.98], [2.005, 8.995, -13.975], [-3.185, 9.007, -13.936], [-0.829, 3.014, -13.922], [-4.985, 5.164, -13.942], [0.976, 6.867, -13.92], [-4.013, 2.008, -13.746], [4.012, 8.012, -13.375], [-2.012, 6.012, -13.354], [-3.86, 10.065, -11.378], [-0.142, 1.96, -11.377], [-0.04, 6.264, -11.335], [-3.953, 5.78, -11.334], [-4.006, 2.019, -11.203], [2.063, 6.0, -10.011], [-6.06, 6.024, -10.01], [-2.016, 1.953, -9.852], [-1.988, 10.071, -9.851], [-2.001, 6.011, -9.825], [2.007, 4.009, -8.58], [2.014, 7.95, -8.486], [-6.016, 4.076, -8.486], [-2.028, 8.034, -8.468], [-1.972, 3.989, -8.467], [-0.001, 7.998, -7.082], [-4.0, 4.026, -7.083], [-4.035, 8.017, -7.087], [0.035, 4.007, -7.086], [-8.012, 4.009, -7.07], [0.001, 10.02, -5.679], [-4.011, 6.022, -5.662], [-4.011, 10.015, -5.664], [0.005, 2.009, -5.663], [0.005, 6.002, -5.662], [2.004, 6.011, -4.25], [-2.004, 2.004, -4.25], [-2.004, 6.011, -4.25], [-2.004, 10.018, -4.25], [-6.011, 6.011, -4.25], [2.004, 8.014, -2.834], [-2.004, 4.007, -2.834], [-2.004, 8.014, -2.834], [-6.011, 4.007, -2.834], [-6.011, 8.014, -2.834], [-4.007, 8.014, -1.417], [0.0, 0.0, -1.417], [0.0, 4.007, -1.417], [0.0, 8.014, -1.417], [-4.007, 4.007, -1.417], [-4.007, 10.018, 0.0], [0.0, 2.004, 0.0], [0.0, 6.011, 0.0], [0.0, 10.018, 0.0], [-4.007, 6.011, 0.0], [-2.004, 6.011, 1.417], [-2.004, 10.018, 1.417], [-6.011, 6.011, 1.417], [2.004, 6.011, 1.417], [-2.004, 2.004, 1.417], [-2.004, 8.014, 2.834], [-6.011, 4.007, 2.834], [-6.011, 8.014, 2.834], [2.004, 8.014, 2.834], [-2.004, 4.007, 2.834], [0.0, 4.007, 4.25], [0.0, 8.014, 4.25], [-4.007, 4.007, 4.25], [-4.007, 8.014, 4.25], [0.0, 0.0, 4.25], [-0.01, 6.007, 5.66], [0.01, 10.022, 5.66], [-4.003, 6.006, 5.661], [-4.007, 10.018, 5.676], [-0.004, 2.008, 5.661], [-6.01, 6.011, 7.065], [-2.005, 5.98, 7.081], [-2.002, 2.034, 7.082], [-1.986, 10.014, 7.079], [1.987, 6.016, 7.078], [-2.026, 7.985, 8.461], [2.026, 8.043, 8.463], [-5.944, 4.016, 8.479], [1.938, 4.0, 8.479], [-2.004, 4.008, 8.573], [-4.062, 8.031, 9.847], [-7.96, 3.994, 9.847], [-0.001, 8.016, 9.812], [-3.996, 4.065, 10.002], [-0.013, 3.956, 10.0], [-3.995, 10.02, 11.195], [0.252, 6.058, 11.323], [-0.232, 9.969, 11.322], [-4.052, 6.155, 11.369], [0.053, 1.865, 11.369], [-0.004, 8.026, 13.339], [-6.006, 6.016, 13.373], [-4.001, 10.022, 13.742], [0.846, 5.04, 13.909], [-4.853, 2.991, 13.925], [-2.994, 6.84, 13.922], [-1.009, 1.174, 13.907], [-6.986, 4.022, 13.958], [-5.033, 8.011, 13.957], [-1.994, 8.978, 13.989], [2.002, 7.066, 13.984], [0.215, 2.987, 14.096], [-4.217, 5.041, 14.095], [-0.938, 6.248, 14.112], [-3.062, 1.777, 14.113], [-7.0, 4.008, 16.165], [-5.014, 8.023, 16.158], [-2.001, 8.998, 16.194], [2.004, 7.045, 16.183], [-4.014, 10.023, 16.094], [-0.01, 3.04, 16.213], [-3.985, 4.983, 16.22], [-1.027, 5.994, 16.209], [-2.974, 2.034, 16.206], [-5.004, 2.991, 16.149], [1.011, 5.041, 16.145], [-3.023, 7.007, 16.148], [-0.98, 1.014, 16.141], [-5.998, 6.014, 16.309], [0.01, 8.02, 16.353], [-2.003, 4.013, 16.31], [-4.026, 5.024, 18.528], [-3.018, 1.986, 18.555], [0.024, 2.999, 18.505], [-6.991, 4.043, 18.543], [-1.976, 9.008, 18.561], [-0.989, 6.047, 18.557], [1.984, 7.03, 18.515], [-5.017, 7.994, 18.537], [-3.975, 10.017, 18.466], [-3.002, 7.041, 18.462], [-0.023, 8.028, 18.561], [0.998, 4.996, 18.477], [-6.033, 6.029, 18.542], [-5.03, 2.988, 18.471], [-1.967, 4.004, 18.574], [-0.976, 1.026, 18.467], [-4.988, 3.037, 20.791], [0.031, 8.008, 20.829], [-1.0, 0.981, 20.781], [-4.024, 10.031, 20.776], [-3.012, 6.997, 20.792], [-2.018, 4.016, 20.82], [1.031, 5.037, 20.786], [-5.98, 6.006, 20.791], [-4.982, 8.049, 20.863], [-3.973, 4.997, 20.775], [-1.008, 5.994, 20.858], [-0.019, 3.032, 20.752], [-7.004, 3.977, 20.861], [-2.02, 9.038, 20.858], [-2.994, 2.024, 20.862], [2.037, 7.004, 20.78]]}}, {"contact_face": "(111)", "contact_strains_percent": [2.2, -1.6], "area_angstrom2": 80.3, "formula": "Hf42N45Se45Zn40", "electron_barrier_eV": 1.47, "hole_barrier_eV": 0.82, "interface_energy_J_per_m2": 0.82, "k_mesh": [6, 2, 1], "largest_force_eV_per_angstrom": 0.06, "relaxation_settled": true, "thickest_mixed_layer_angstrom": 0.0, "contact_atoms": 87, "contact_atoms_over_3.6_angstrom_from_the_semiconductors": 66, "structure_from_the_learned_potential": {"lattice_angstrom": [[4.007, 4.007, 0.0], [-12.022, 8.015, 0.0], [-3.345, -0.15, 38.934]], "species": ["Hf", "Hf", "Hf", "Hf", "Hf", "Hf", "Hf", "Hf", "Hf", "N", "N", "N", "N", "N", "N", "N", "N", "N", "Hf", "Hf", "Hf", "Se", "Se", "Se", "Se", "Se", "Zn", "Zn", "Zn", "Zn", "Zn", "Se", "Se", "Se", "Se", "Se", "Zn", "Zn", "Zn", "Zn", "Zn", "Se", "Se", "Se", "Se", "Se", "Zn", "Zn", "Zn", "Zn", "Zn", "Se", "Se", "Se", "Se", "Se", "Zn", "Zn", "Zn", "Zn", "Zn", "Se", "Se", "Se", "Se", "Se", "Zn", "Zn", "Zn", "Zn", "Zn", "Se", "Se", "Se", "Se", "Se", "Zn", "Zn", "Zn", "Zn", "Zn", "Se", "Se", "Se", "Se", "Se", "Zn", "Zn", "Zn", "Zn", "Zn", "Se", "Se", "Se", "Se", "Se", "Zn", "Zn", "Zn", "Zn", "Zn", "Se", "Se", "Se", "Se", "Se", "Hf", "Hf", "Hf", "N", "N", "N", "N", "N", "N", "N", "N", "N", "Hf", "Hf", "Hf", "Hf", "Hf", "Hf", "Hf", "Hf", "Hf", "N", "N", "N", "N", "N", "N", "N", "N", "N", "Hf", "Hf", "Hf", "Hf", "Hf", "Hf", "Hf", "Hf", "Hf", "N", "N", "N", "N", "N", "N", "N", "N", "N", "Hf", "Hf", "Hf", "Hf", "Hf", "Hf", "Hf", "Hf", "Hf", "N", "N", "N", "N", "N", "N", "N", "N", "N"], "cartesian_positions_angstrom": [[-8.417, 6.13, -15.586], [-5.318, 6.994, -15.564], [0.059, 5.784, -15.52], [-7.448, 9.348, -15.507], [-2.093, 7.98, -15.502], [2.344, 3.457, -15.464], [-0.903, 2.488, -15.376], [-10.593, 8.42, -15.256], [-3.025, 4.853, -15.258], [-4.358, 3.523, -14.562], [-7.902, 11.081, -14.553], [-3.477, 6.743, -14.45], [0.944, 2.3, -14.422], [-8.708, 7.939, -14.362], [1.744, 5.164, -14.368], [-1.121, 4.353, -14.343], [-6.745, 5.707, -14.22], [-5.706, 8.679, -14.144], [-3.931, 8.254, -13.066], [0.426, 4.042, -13.006], [-7.281, 7.628, -12.975], [-7.929, 9.737, -11.455], [-4.142, 6.175, -11.41], [0.011, 6.066, -11.399], [0.002, 1.976, -11.396], [-8.018, 5.974, -11.061], [-9.993, 9.942, -10.047], [-2.016, 6.019, -10.038], [-1.993, 2.038, -9.974], [-6.23, 9.998, -9.797], [-5.857, 6.053, -9.722], [2.035, 3.974, -8.601], [-2.022, 4.043, -8.554], [-1.976, 7.98, -8.495], [-10.045, 8.02, -8.495], [-6.01, 8.038, -8.368], [0.024, 4.004, -7.174], [3.96, 4.032, -7.098], [-3.972, 3.98, -7.082], [-3.953, 8.014, -7.041], [-8.063, 8.015, -7.04], [-0.005, 2.026, -5.684], [-8.013, 6.01, -5.642], [-8.024, 10.039, -5.66], [0.008, 5.98, -5.68], [-4.003, 5.992, -5.658], [-6.011, 10.018, -4.25], [-2.004, 6.011, -4.25], [-6.011, 6.011, -4.25], [2.004, 2.004, -4.25], [-2.004, 2.004, -4.25], [-10.018, 8.014, -2.834], [-2.004, 8.014, -2.834], [-6.011, 8.014, -2.834], [2.004, 4.007, -2.834], [-2.004, 4.007, -2.834], [-4.007, 8.014, -1.417], [0.0, 4.007, -1.417], [-4.007, 4.007, -1.417], [-8.014, 8.014, -1.417], [0.0, 0.0, -1.417], [-8.014, 6.011, 0.0], [0.0, 6.011, 0.0], [-4.007, 6.011, 0.0], [-8.014, 10.018, 0.0], [0.0, 2.004, 0.0], [-2.004, 6.011, 1.417], [2.004, 2.004, 1.417], [-2.004, 2.004, 1.417], [-6.011, 6.011, 1.417], [-6.011, 10.018, 1.417], [-2.004, 8.014, 2.834], [2.004, 4.007, 2.834], [-2.004, 4.007, 2.834], [-6.011, 8.014, 2.834], [-10.018, 8.014, 2.834], [0.0, 4.007, 4.25], [-8.014, 8.014, 4.25], [0.0, 0.0, 4.25], [-4.007, 4.007, 4.25], [-4.007, 8.014, 4.25], [-0.003, 6.01, 5.642], [-7.989, 10.01, 5.679], [0.014, 1.999, 5.659], [-4.028, 6.02, 5.661], [-8.04, 6.016, 5.682], [-2.007, 1.954, 7.043], [-2.005, 6.064, 7.043], [-9.995, 9.99, 7.082], [-6.037, 6.062, 7.095], [-6.012, 10.002, 7.17], [-2.029, 4.01, 8.373], [-6.023, 4.041, 8.495], [2.029, 3.983, 8.498], [-10.06, 8.037, 8.553], [-5.982, 7.99, 8.594], [-0.046, 3.846, 9.734], [-3.992, 4.228, 9.795], [-8.05, 8.003, 9.965], [-0.015, 0.016, 10.036], [-3.941, 8.003, 10.044], [0.027, 6.021, 11.062], [-7.994, 6.019, 11.396], [-8.082, 10.007, 11.392], [-0.165, 2.124, 11.417], [-3.744, 5.938, 11.447], [-1.636, 5.33, 12.985], [-6.059, 9.638, 13.013], [-2.258, 1.98, 13.074], [-2.685, 3.758, 14.148], [0.284, 4.796, 14.227], [-10.387, 7.186, 14.343], [-7.19, 8.325, 14.38], [-1.953, 6.761, 14.367], [-4.327, 9.126, 14.429], [-0.756, 1.526, 14.463], [-9.558, 10.425, 14.569], [-5.091, 5.954, 14.559], [-10.884, 9.09, 15.26], [-6.435, 4.64, 15.264], [-8.525, 6.962, 15.389], [-5.485, 7.727, 15.476], [2.011, 4.15, 15.516], [-3.358, 5.499, 15.516], [-7.811, 10.012, 15.523], [-1.012, 3.368, 15.577], [-0.145, 6.463, 15.597], [-5.976, 9.549, 16.915], [-6.892, 6.403, 16.829], [-8.184, 11.79, 16.846], [-9.114, 8.621, 16.824], [-2.387, 1.993, 16.874], [0.708, 2.815, 16.851], [-4.687, 4.207, 16.843], [-1.493, 5.13, 16.854], [-3.715, 7.316, 16.838], [-9.558, 10.432, 18.2], [-10.424, 7.329, 18.181], [0.275, 4.671, 18.204], [-0.632, 1.551, 18.184], [-1.94, 6.88, 18.177], [-2.828, 3.786, 18.188], [-4.187, 9.093, 18.182], [-5.083, 5.962, 18.188], [-7.309, 8.205, 18.206], [-7.744, 9.995, 19.454], [-8.641, 6.87, 19.448], [2.073, 4.226, 19.484], [-10.867, 9.113, 19.465], [-0.136, 6.468, 19.492], [-1.047, 3.338, 19.491], [-6.398, 4.67, 19.468], [-3.282, 5.566, 19.485], [-5.508, 7.773, 19.452], [0.764, 2.905, 20.759], [-8.166, 11.782, 20.769], [-1.483, 5.133, 20.738], [-2.369, 2.007, 20.77], [-3.709, 7.377, 20.746], [-4.612, 4.237, 20.76], [-5.963, 9.562, 20.749], [-6.845, 6.466, 20.763], [-9.076, 8.663, 20.751], [-9.5, 10.521, 22.097], [-10.416, 7.336, 22.087], [0.323, 4.72, 22.112], [-0.59, 1.541, 22.107], [-1.894, 6.937, 22.118], [-2.815, 3.803, 22.021], [-4.106, 9.136, 22.093], [-5.067, 6.006, 22.096], [-7.29, 8.224, 22.07]]}, "structure_relaxed_in_r2scan": {"lattice_angstrom": [[4.007, 4.007, 0.0], [-12.022, 8.015, 0.0], [-3.351, -0.172, 38.895]], "species": ["Hf", "Hf", "Hf", "Hf", "Hf", "Hf", "Hf", "Hf", "Hf", "N", "N", "N", "N", "N", "N", "N", "N", "N", "Hf", "Hf", "Hf", "Se", "Se", "Se", "Se", "Se", "Zn", "Zn", "Zn", "Zn", "Zn", "Se", "Se", "Se", "Se", "Se", "Zn", "Zn", "Zn", "Zn", "Zn", "Se", "Se", "Se", "Se", "Se", "Zn", "Zn", "Zn", "Zn", "Zn", "Se", "Se", "Se", "Se", "Se", "Zn", "Zn", "Zn", "Zn", "Zn", "Se", "Se", "Se", "Se", "Se", "Zn", "Zn", "Zn", "Zn", "Zn", "Se", "Se", "Se", "Se", "Se", "Zn", "Zn", "Zn", "Zn", "Zn", "Se", "Se", "Se", "Se", "Se", "Zn", "Zn", "Zn", "Zn", "Zn", "Se", "Se", "Se", "Se", "Se", "Zn", "Zn", "Zn", "Zn", "Zn", "Se", "Se", "Se", "Se", "Se", "Hf", "Hf", "Hf", "N", "N", "N", "N", "N", "N", "N", "N", "N", "Hf", "Hf", "Hf", "Hf", "Hf", "Hf", "Hf", "Hf", "Hf", "N", "N", "N", "N", "N", "N", "N", "N", "N", "Hf", "Hf", "Hf", "Hf", "Hf", "Hf", "Hf", "Hf", "Hf", "N", "N", "N", "N", "N", "N", "N", "N", "N", "Hf", "Hf", "Hf", "Hf", "Hf", "Hf", "Hf", "Hf", "Hf", "N", "N", "N", "N", "N", "N", "N", "N", "N"], "cartesian_positions_angstrom": [[-8.46, 6.104, -15.549], [-5.343, 6.962, -15.547], [0.063, 5.795, -15.51], [-7.441, 9.343, -15.479], [-2.114, 7.978, -15.492], [2.34, 3.471, -15.432], [-0.886, 2.513, -15.4], [-10.579, 8.433, -15.231], [-3.023, 4.856, -15.226], [-4.379, 3.538, -14.564], [-7.888, 11.083, -14.563], [-3.505, 6.742, -14.443], [0.953, 2.3, -14.415], [-8.708, 7.926, -14.356], [1.741, 5.172, -14.38], [-1.123, 4.362, -14.318], [-6.753, 5.708, -14.22], [-5.711, 8.673, -14.156], [-3.945, 8.267, -13.054], [0.407, 4.068, -12.979], [-7.275, 7.62, -12.961], [-7.934, 9.728, -11.464], [-4.129, 6.151, -11.415], [0.018, 6.08, -11.396], [-0.0, 1.976, -11.412], [-8.026, 5.968, -11.044], [-9.992, 9.938, -10.05], [-2.029, 6.02, -10.031], [-1.978, 2.042, -9.961], [-6.232, 9.99, -9.799], [-5.848, 6.059, -9.728], [2.038, 3.973, -8.597], [-2.018, 4.044, -8.545], [-1.973, 7.981, -8.493], [-10.055, 8.022, -8.494], [-6.014, 8.037, -8.358], [0.028, 4.005, -7.171], [3.956, 4.031, -7.091], [-3.974, 3.98, -7.078], [-3.952, 8.015, -7.042], [-8.073, 8.013, -7.041], [-0.004, 2.027, -5.686], [-8.014, 6.01, -5.644], [-8.025, 10.037, -5.663], [0.01, 5.981, -5.682], [-4.001, 5.993, -5.662], [-6.011, 10.018, -4.25], [-2.004, 6.011, -4.25], [-6.011, 6.011, -4.25], [2.004, 2.004, -4.25], [-2.004, 2.004, -4.25], [-10.018, 8.014, -2.834], [-2.004, 8.014, -2.834], [-6.011, 8.014, -2.834], [2.004, 4.007, -2.834], [-2.004, 4.007, -2.834], [-4.007, 8.014, -1.417], [0.0, 4.007, -1.417], [-4.007, 4.007, -1.417], [-8.014, 8.014, -1.417], [0.0, 0.0, -1.417], [-8.014, 6.011, 0.0], [0.0, 6.011, 0.0], [-4.007, 6.011, 0.0], [-8.014, 10.018, 0.0], [0.0, 2.004, 0.0], [-2.004, 6.011, 1.417], [2.004, 2.004, 1.417], [-2.004, 2.004, 1.417], [-6.011, 6.011, 1.417], [-6.011, 10.018, 1.417], [-2.004, 8.014, 2.834], [2.004, 4.007, 2.834], [-2.004, 4.007, 2.834], [-6.011, 8.014, 2.834], [-10.018, 8.014, 2.834], [0.0, 4.007, 4.25], [-8.014, 8.014, 4.25], [0.0, 0.0, 4.25], [-4.007, 4.007, 4.25], [-4.007, 8.014, 4.25], [-0.001, 6.011, 5.648], [-7.988, 10.01, 5.684], [0.015, 1.998, 5.664], [-4.026, 6.022, 5.666], [-8.04, 6.017, 5.687], [-2.007, 1.952, 7.049], [-2.003, 6.073, 7.048], [-9.994, 9.988, 7.083], [-6.036, 6.065, 7.094], [-6.011, 9.996, 7.174], [-2.026, 4.014, 8.369], [-6.022, 4.05, 8.5], [2.031, 3.98, 8.502], [-10.058, 8.033, 8.552], [-5.98, 7.987, 8.599], [-0.051, 3.845, 9.747], [-3.982, 4.236, 9.808], [-8.054, 7.995, 9.967], [-0.015, 0.033, 10.04], [-3.935, 7.998, 10.056], [0.036, 6.032, 11.058], [-7.995, 6.022, 11.423], [-8.081, 10.007, 11.408], [-0.146, 2.124, 11.43], [-3.732, 5.946, 11.471], [-1.626, 5.323, 12.984], [-6.074, 9.655, 13.004], [-2.266, 1.993, 13.071], [-2.675, 3.756, 14.175], [0.292, 4.805, 14.243], [-10.377, 7.183, 14.35], [-7.178, 8.326, 14.405], [-1.927, 6.767, 14.367], [-4.308, 9.12, 14.441], [-0.743, 1.554, 14.476], [-9.559, 10.434, 14.586], [-5.07, 5.945, 14.589], [-10.881, 9.083, 15.257], [-6.423, 4.624, 15.25], [-8.525, 6.954, 15.416], [-5.475, 7.733, 15.461], [2.027, 4.164, 15.509], [-3.328, 5.491, 15.517], [-7.808, 10.014, 15.531], [-0.961, 3.395, 15.56], [-0.104, 6.51, 15.574], [-5.951, 9.553, 16.903], [-6.88, 6.42, 16.844], [-8.156, 11.808, 16.843], [-9.081, 8.632, 16.813], [-2.391, 1.994, 16.873], [0.725, 2.845, 16.875], [-4.676, 4.207, 16.868], [-1.499, 5.112, 16.855], [-3.718, 7.334, 16.863], [-9.546, 10.43, 18.167], [-10.402, 7.336, 18.17], [0.264, 4.686, 18.204], [-0.628, 1.57, 18.153], [-1.903, 6.867, 18.144], [-2.816, 3.771, 18.208], [-4.177, 9.091, 18.157], [-5.057, 5.944, 18.165], [-7.298, 8.227, 18.202], [-7.759, 10.008, 19.444], [-8.629, 6.842, 19.426], [2.084, 4.217, 19.471], [-10.889, 9.115, 19.467], [-0.144, 6.471, 19.493], [-1.017, 3.313, 19.482], [-6.4, 4.665, 19.452], [-3.295, 5.574, 19.471], [-5.496, 7.752, 19.437], [0.769, 2.89, 20.765], [-8.161, 11.753, 20.769], [-1.504, 5.107, 20.715], [-2.384, 2.012, 20.75], [-3.722, 7.374, 20.747], [-4.626, 4.206, 20.771], [-5.974, 9.555, 20.716], [-6.874, 6.465, 20.769], [-9.065, 8.642, 20.708], [-9.509, 10.501, 22.039], [-10.417, 7.338, 22.056], [0.3, 4.692, 22.081], [-0.612, 1.531, 22.063], [-1.912, 6.907, 22.106], [-2.842, 3.767, 22.029], [-4.136, 9.114, 22.053], [-5.088, 5.971, 22.074], [-7.297, 8.223, 22.056]]}}], "notes_on_the_results": {"notes": ["in cells 1 and 2 the two interfaces together are rich in the semiconductor's anions, as the search could choose among a face's endings and add atoms; a real contact with fewer to draw on could have another barrier", "the search could add or remove atoms at the chemical potentials given, as if from a reservoir, and the interface energy includes what that gained; had the two crystals been their only source, with pure elements left over, the same cells would give 1.55 J/m², or less if those elements reacted in turn", "the calculated gap is 0.2 to 0.4 eV narrower than the measured one"]}, "run_times": ["structure search with the learned potential PET-MAD, 6 runs (94 to 210 atoms): 451 to 832 s each on 16 vCPUs (AMD EPYC, Intel Xeon).", "r²SCAN relaxation in our DFT code, 2 runs (172 to 179 atoms): 524 to 755 s each on 16 vCPUs (AMD EPYC).", "r²SCAN single point in our DFT code (179 atoms): 2,576 s on 60 vCPUs (Intel Xeon).", "r²SCAN single point in our DFT code (172 atoms): 195 s on 60 vCPUs (AMD EPYC)."]}